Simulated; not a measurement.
{"material": "monolayer α-In₂Se₃ (octahedral In down) on Td-MoTe₂", "family": "contacts to monolayer semiconductors", "design": {"channel": "octa-down-In2Se3", "contact": "Td-MoTe2", "face": null}, "system": "monolayer α-In₂Se₃ (octahedral In down) on Td-MoTe₂", "channel": "α-In₂Se₃ (octahedral In down)", "contact": "Td-MoTe₂", "contact_structure": "Td, of 1T′ sheets", "contact_face": "(001)", "method": "One unstrained sheet on a slab of the contact, relaxed in r²SCAN+rVV10 by our DFT code, with 0.1 eV of Gaussian smearing, from a structure that the learned potential PET-MAD had chosen and relaxed. The free sheet's HSE06 band edges, with spin–orbit shifts from r²SCAN in VASP, are placed by the electrostatic potential at the sheet's innermost atoms. The values are the cells' weighted mean.", "check_against_measurements": {"summary": "Against published spectra of 18 monolayers on clean conductors (such as those of Bruix et al.), hole barriers were 0.20 eV off (root mean square, and 0.64 at worst), and the change from one channel to another 0.13 eV off, while three monolayer transistors' electron barriers (Xing et al. and Liu et al.) were 0.16 to 0.63 eV under the calculated ones. The change from one contact to another is much less sure: in those spectra it was 0.23 eV off, no better than predicting no change (0.20), and in devices, mostly of thicker flakes that were calculated as one sheet, it was 0.34 eV off against 0.42, a gain that rests on one laboratory's series, with only 5 of 14 large calculated changes measured at half their size or more. One more measured contact gave no result, as its relaxation didn't settle. A later comparison, with one spectrum each of MoSSe, WSSe, PtTe₂, phosphorene, arsenene and PbI₂ (such as that of Sakano et al.), was worse: their hole barriers were 0.38 eV off (0.73 for phosphorene), and a change of channel 0.41 eV, against 0.73 for predicting none. Beyond those, only the dichalcogenides of Mo and W, PtSe₂, InSe and GaSe were compared. The other properties, the metallic compounds and most of the other contacts weren't.", "properties": {"electron barrier": {"bar": "missed, with an error of 0.23 eV in a change of contact in spectra, against 0.20 for predicting no change, though it met the bar in devices and, over all the spectra, for a change of channel", "least_change_taken_as_resolved": "0.45 eV"}, "hole barrier": {"bar": "missed, with an error of 0.23 eV in a change of contact in spectra, against 0.20 for predicting no change, though it met the bar in devices and, over all the spectra, for a change of channel", "least_change_taken_as_resolved": "0.45 eV"}}, "failed": {"a barrier's change between two contacts, against spectra": "an error in a change of 0.23 eV, against a bar of 0.40 and 0.20 for predicting no change, though it beat that against devices"}}, "limits": "This is an ideal, clean and static contact to an undoped sheet, unlike a metal that is evaporated straight onto one. The free sheet's edges are moved rigidly, which leaves out the contact's screening of the gap and the mixing of their states. Barriers read from transistors can be far lower. Only pure Fe, Co and Ni have spin, and no charge density wave is looked for, though a contact's free top layer can relax into one. The sheet can shift one thin slab's work function by up to about 0.3 eV.", "notes": ["its edges are moved with the potential at its middle, so once carriers enter a band that lies on one side, the barriers can be off by about 0.3 eV"], "definitions": "The electron barrier is the sheet's conduction edge less the Fermi level, and the hole barrier the Fermi level less its valence edge. The spacing is between the two facing planes of atoms. The work of separation parts the two without letting either relax.", "free_sheet": {"structure": "α", "lattice_A": [4.028, 4.028], "ionisation_energy_eV": 6.893, "electron_affinity_eV": 5.355}, "values": {"electron_barrier_eV": -0.18, "hole_barrier_eV": 1.718, "work_function_of_slab_underside_eV": 4.715, "vacuum_level_change_on_adding_sheet_eV": -0.797, "rigid_work_of_separation_J_per_m2": 0.276, "spacing_between_outer_planes_A": 3.276}, "cells": [{"contact_thickness": "2 layers", "contact_strains": [0.0421, -0.0404], "area_A2": 154.55, "weight": 1, "values": {"electron_barrier_eV": -0.18, "hole_barrier_eV": 1.718, "work_function_of_slab_underside_eV": 4.715, "vacuum_level_change_on_adding_sheet_eV": -0.797, "rigid_work_of_separation_J_per_m2": 0.276, "spacing_between_outer_planes_A": 3.276}, "largest_force_eV_per_A": 0.073, "structure_from_learned_potential": {"cell_A": [[0.0, 6.976, 0.0], [-22.153, -3.488, 0.0], [0.0, 0.0, 35.272]], "symbols": ["Se", "In", "Se", "In", "Se", "Se", "In", "Se", "In", "Se", "Se", "In", "Se", "In", "Se", "Se", "In", "Se", "In", "Se", "Se", "In", "Se", "In", "Se", "Se", "In", "Se", "In", "Se", "Se", "In", "Se", "In", "Se", "Se", "In", "Se", "In", "Se", "Se", "In", "Se", "In", "Se", "Se", "In", "Se", "In", "Se", "Se", "In", "Se", "In", "Se", "Te", "Te", "Te", "Te", "Te", "Te", "Te", "Te", "Te", "Te", "Te", "Te", "Te", "Te", "Mo", "Mo", "Mo", "Mo", "Mo", "Mo", "Mo", "Mo", "Mo", "Mo", "Mo", "Mo", "Mo", "Mo", "Te", "Te", "Te", "Te", "Te", "Te", "Te", "Te", "Te", "Te", "Te", "Te", "Te", "Te", "Te", "Te", "Te", "Te", "Te", "Te", "Te", "Te", "Te", "Te", "Te", "Te", "Te", "Te", "Mo", "Mo", "Mo", "Mo", "Mo", "Mo", "Mo", "Mo", "Mo", "Mo", "Mo", "Mo", "Mo", "Mo", "Te", "Te", "Te", "Te", "Te", "Te", "Te", "Te", "Te", "Te", "Te", "Te", "Te", "Te"], "positions_A": [[-35.43, 2.168, 28.267], [-35.439, 4.49, 27.027], [-35.398, 4.521, 24.511], [-33.379, 3.349, 22.842], [-35.4, 2.198, 21.51], [-31.403, 2.17, 28.268], [-31.403, 4.49, 27.024], [-31.369, 4.514, 24.509], [-29.363, 3.355, 22.822], [-31.373, 2.188, 21.504], [-33.417, 5.658, 28.251], [-33.418, 7.988, 27.025], [-33.392, 8.01, 24.509], [-31.358, 6.857, 22.86], [-33.375, 5.693, 21.552], [-27.377, 2.167, 28.259], [-27.372, 4.496, 27.029], [-27.348, 4.516, 24.512], [-25.332, 3.366, 22.852], [-27.337, 2.197, 21.527], [-29.388, 5.657, 28.261], [-29.396, 7.982, 27.027], [-29.359, 8.014, 24.51], [-27.333, 6.849, 22.859], [-29.351, 5.684, 21.536], [-23.345, 2.17, 28.246], [-23.353, 4.498, 27.018], [-23.32, 4.528, 24.501], [-21.284, 3.36, 22.868], [-23.305, 2.2, 21.555], [-25.358, 5.657, 28.268], [-25.367, 7.978, 27.023], [-25.325, 8.003, 24.509], [-23.315, 6.83, 22.802], [-25.344, 5.684, 21.503], [-19.321, 2.166, 28.272], [-19.326, 4.488, 27.034], [-19.287, 4.517, 24.52], [-17.272, 3.342, 22.841], [-19.294, 2.2, 21.512], [-21.339, 5.657, 28.261], [-21.328, 7.98, 27.021], [-21.305, 7.995, 24.505], [-19.294, 6.853, 22.843], [-21.286, 5.668, 21.507], [-15.293, 2.168, 28.265], [-15.288, 4.491, 27.024], [-15.255, 4.508, 24.509], [-13.256, 3.362, 22.82], [-15.26, 2.179, 21.506], [-17.303, 5.657, 28.253], [-17.311, 7.988, 27.028], [-17.278, 8.01, 24.512], [-15.238, 6.852, 22.864], [-17.263, 5.687, 21.571], [-2.966, 5.34, 18.349], [0.218, -0.13, 18.341], [-6.121, 3.846, 18.344], [-9.294, 2.353, 18.342], [-12.465, 0.854, 18.348], [-15.616, -0.629, 18.337], [-18.792, -2.132, 18.352], [0.182, 3.363, 17.8], [-18.798, 1.363, 17.772], [-2.971, 1.854, 17.735], [-6.15, 0.364, 17.812], [-9.311, -1.136, 17.728], [-12.482, 4.348, 17.802], [-15.648, 2.863, 17.756], [-1.097, 5.486, 16.396], [-20.073, 3.493, 16.377], [-4.26, 3.982, 16.377], [-7.423, 2.492, 16.392], [-10.605, 0.99, 16.382], [-13.75, -0.497, 16.382], [-16.934, -1.992, 16.387], [-3.913, -0.289, 16.196], [-0.683, 1.235, 16.186], [-7.018, 5.217, 16.188], [-10.243, 3.696, 16.191], [-13.372, 2.222, 16.19], [-16.541, 0.723, 16.184], [-19.717, -0.771, 16.195], [-1.986, 3.348, 14.825], [-20.989, 1.352, 14.826], [-5.169, 1.839, 14.821], [-8.325, 0.353, 14.831], [-11.5, -1.152, 14.814], [-14.662, 4.341, 14.826], [-17.818, 2.845, 14.812], [-2.021, -0.127, 14.255], [-20.995, -2.126, 14.224], [-5.178, 5.336, 14.22], [-8.353, 3.854, 14.252], [-11.519, 2.345, 14.226], [-14.677, 0.864, 14.234], [-17.848, -0.631, 14.238], [-0.665, 4.64, 11.115], [-19.653, 2.646, 11.115], [-3.829, 3.145, 11.115], [-6.994, 1.65, 11.115], [-10.159, 0.155, 11.115], [-13.324, -1.34, 11.115], [-16.488, 4.141, 11.115], [-3.814, -0.37, 10.532], [-0.649, 1.125, 10.532], [-6.979, 5.111, 10.532], [-10.144, 3.616, 10.532], [-13.308, 2.121, 10.532], [-16.473, 0.626, 10.532], [-19.638, -0.869, 10.532], [-2.571, 4.453, 9.154], [-21.559, 2.46, 9.154], [-5.736, 2.958, 9.154], [-8.9, 1.463, 9.154], [-12.065, -0.032, 9.154], [-15.23, -1.527, 9.154], [-18.394, 3.955, 9.154], [-22.003, -0.26, 8.958], [-18.838, 1.235, 8.958], [-3.015, 1.733, 8.958], [-6.179, 0.238, 8.958], [-9.344, -1.257, 8.958], [-12.509, 4.225, 8.958], [-15.674, 2.73, 8.958], [-1.772, 6.558, 7.56], [-20.761, -2.412, 7.56], [-4.937, 5.063, 7.56], [-8.102, 3.568, 7.56], [-11.266, 2.073, 7.56], [-14.431, 0.578, 7.56], [-17.596, -0.917, 7.56], [-1.752, 3.034, 7.0], [-20.74, 1.04, 7.0], [-4.916, 1.539, 7.0], [-8.081, 0.044, 7.0], [-11.246, -1.451, 7.0], [-14.41, 4.03, 7.0], [-17.575, 2.535, 7.0]]}, "structure_after_dft": {"cell_A": [[0.0, 6.976, 0.0], [-22.153, -3.488, 0.0], [0.0, 0.0, 35.272]], "symbols": ["Se", "In", "Se", "In", "Se", "Se", "In", "Se", "In", "Se", "Se", "In", "Se", "In", "Se", "Se", "In", "Se", "In", "Se", "Se", "In", "Se", "In", "Se", "Se", "In", "Se", "In", "Se", "Se", "In", "Se", "In", "Se", "Se", "In", "Se", "In", "Se", "Se", "In", "Se", "In", "Se", "Se", "In", "Se", "In", "Se", "Se", "In", "Se", "In", "Se", "Te", "Te", "Te", "Te", "Te", "Te", "Te", "Te", "Te", "Te", "Te", "Te", "Te", "Te", "Mo", "Mo", "Mo", "Mo", "Mo", "Mo", "Mo", "Mo", "Mo", "Mo", "Mo", "Mo", "Mo", "Mo", "Te", "Te", "Te", "Te", "Te", "Te", "Te", "Te", "Te", "Te", "Te", "Te", "Te", "Te", "Te", "Te", "Te", "Te", "Te", "Te", "Te", "Te", "Te", "Te", "Te", "Te", "Te", "Te", "Mo", "Mo", "Mo", "Mo", "Mo", "Mo", "Mo", "Mo", "Mo", "Mo", "Mo", "Mo", "Mo", "Mo", "Te", "Te", "Te", "Te", "Te", "Te", "Te", "Te", "Te", "Te", "Te", "Te", "Te", "Te"], "positions_A": [[-35.414, 2.181, 28.277], [-35.415, 4.504, 27.042], [-35.408, 4.509, 24.525], [-33.397, 3.339, 22.845], [-35.416, 2.181, 21.518], [-31.386, 2.183, 28.273], [-31.386, 4.508, 27.04], [-31.387, 4.506, 24.524], [-29.377, 3.341, 22.861], [-31.382, 2.178, 21.521], [-33.401, 5.672, 28.27], [-33.4, 7.999, 27.039], [-33.401, 8.001, 24.522], [-31.378, 6.839, 22.866], [-33.398, 5.682, 21.549], [-27.359, 2.185, 28.275], [-27.356, 4.509, 27.04], [-27.357, 4.512, 24.524], [-25.349, 3.352, 22.859], [-27.358, 2.192, 21.529], [-29.371, 5.671, 28.272], [-29.372, 7.998, 27.041], [-29.367, 7.996, 24.523], [-27.35, 6.836, 22.847], [-29.37, 5.662, 21.537], [-23.329, 2.184, 28.267], [-23.331, 4.513, 27.04], [-23.329, 4.508, 24.522], [-21.302, 3.354, 22.856], [-23.326, 2.178, 21.558], [-25.344, 5.672, 28.276], [-25.347, 7.997, 27.041], [-25.346, 7.996, 24.526], [-23.332, 6.822, 22.861], [-25.343, 5.673, 21.518], [-19.303, 2.182, 28.278], [-19.306, 4.506, 27.042], [-19.301, 4.51, 24.526], [-17.288, 3.333, 22.855], [-19.304, 2.188, 21.514], [-21.317, 5.671, 28.276], [-21.312, 7.995, 27.04], [-21.315, 7.998, 24.523], [-19.314, 6.842, 22.853], [-21.315, 5.672, 21.518], [-15.276, 2.178, 28.274], [-15.272, 4.504, 27.042], [-15.273, 4.507, 24.525], [-13.272, 3.35, 22.855], [-15.272, 2.178, 21.518], [-17.288, 5.671, 28.267], [-17.292, 7.999, 27.039], [-17.29, 7.999, 24.522], [-15.259, 6.842, 22.866], [-17.284, 5.676, 21.564], [-3.027, 5.342, 18.257], [0.151, -0.131, 18.253], [-6.189, 3.848, 18.253], [-9.345, 2.356, 18.252], [-12.523, 0.856, 18.258], [-15.668, -0.629, 18.254], [-18.851, -2.134, 18.26], [0.085, 3.382, 17.682], [-18.894, 1.379, 17.675], [-3.073, 1.876, 17.658], [-6.244, 0.385, 17.684], [-9.407, -1.108, 17.66], [-12.567, 4.37, 17.681], [-15.736, 2.884, 17.673], [-1.173, 5.516, 16.31], [-20.155, 3.516, 16.3], [-4.342, 4.012, 16.302], [-7.496, 2.521, 16.299], [-10.675, 1.026, 16.308], [-13.824, -0.47, 16.299], [-16.998, -1.96, 16.312], [-3.935, -0.254, 16.106], [-0.747, 1.253, 16.104], [-7.091, 5.232, 16.104], [-10.253, 3.738, 16.104], [-13.42, 2.244, 16.108], [-16.576, 0.753, 16.107], [-19.752, -0.746, 16.11], [-2.023, 3.381, 14.758], [-21.016, 1.384, 14.756], [-5.191, 1.879, 14.75], [-8.359, 0.388, 14.755], [-11.517, -1.107, 14.751], [-14.686, 4.375, 14.756], [-17.844, 2.883, 14.756], [-2.078, -0.081, 14.161], [-21.062, -2.075, 14.152], [-5.245, 5.395, 14.154], [-8.408, 3.902, 14.151], [-11.574, 2.409, 14.157], [-14.734, 0.915, 14.153], [-17.902, -0.578, 14.161], [-0.665, 4.64, 11.173], [-19.653, 2.646, 11.173], [-3.829, 3.145, 11.173], [-6.994, 1.65, 11.173], [-10.159, 0.155, 11.173], [-13.324, -1.34, 11.173], [-16.488, 4.141, 11.173], [-3.814, -0.37, 10.573], [-0.649, 1.125, 10.573], [-6.979, 5.111, 10.573], [-10.144, 3.616, 10.573], [-13.308, 2.121, 10.573], [-16.473, 0.626, 10.573], [-19.638, -0.869, 10.573], [-2.571, 4.453, 9.222], [-21.559, 2.46, 9.222], [-5.736, 2.958, 9.222], [-8.9, 1.463, 9.222], [-12.065, -0.032, 9.222], [-15.23, -1.527, 9.222], [-18.394, 3.955, 9.222], [-22.003, -0.26, 9.015], [-18.838, 1.235, 9.015], [-3.015, 1.733, 9.015], [-6.179, 0.238, 9.015], [-9.344, -1.257, 9.015], [-12.509, 4.225, 9.015], [-15.674, 2.73, 9.015], [-1.772, 6.558, 7.645], [-20.761, -2.412, 7.645], [-4.937, 5.063, 7.645], [-8.102, 3.568, 7.645], [-11.266, 2.073, 7.645], [-14.431, 0.578, 7.645], [-17.596, -0.917, 7.645], [-1.752, 3.034, 7.066], [-20.74, 1.04, 7.066], [-4.916, 1.539, 7.066], [-8.081, 0.044, 7.066], [-11.246, -1.451, 7.066], [-14.41, 4.03, 7.066], [-17.575, 2.535, 7.066]]}}], "notes_on_the_results": {"notes": ["the sheet is polar, so its ionisation energy and affinity are those of the side that faces the contact; on the free sheet's far side the vacuum level differs from that side's by −1.36 eV, in r²SCAN", "in the slab's own method the sheet's conduction edge lies at −0.31 eV from the Fermi level, so with 0.1 eV of smearing electrons enter that band and hold the Fermi level there; the electron barrier uses HSE06's edge with its spin–orbit shift, which lies at +0.13 eV from that one"]}, "run_times": ["starting structure from the learned potential PET-MAD (139 atoms): 122 s on 16 vCPUs (AMD EPYC).", "r²SCAN+rVV10 relaxation in our DFT code (139 atoms): 5,716 s on 60 vCPUs (AMD EPYC).", "r²SCAN+rVV10 single point in our DFT code (139 atoms): 306 s on 60 vCPUs (AMD EPYC).", "r²SCAN+rVV10 single points on the whole and its two parts in our DFT code (139 atoms): 751 s on 60 vCPUs (AMD EPYC)."]}